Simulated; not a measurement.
{"formula": "CrPd15Zn4", "space_group": "P4/mmm", "property": "Bader charges", "method": {"name": "r²SCAN, with Bader's analysis of the density", "program": "our DFT code", "known_error": "In our tests on over 100 crystals, our DFT code's and VASP's mean charges of an element differed by 0.01 e in the median, and by about 0.3 e at most, in perchlorates, where our DFT code's match a calculation with all the electrons."}, "notes": ["Sites are numbered by element in the order of the structure's list, and are given only where an element's atoms differ by 0.05 e or more.", "A Bader charge is not an oxidation state: in a salt it's usually smaller, and in an alloy it also counts how the atoms share the space.", "Our own script averages the atoms' charges, and gives any maximum of the density on a bond between two like atoms of a non-metal or metalloid to those atoms.", "Electrons between the atoms, as in an electride, count as an atom's unless the density has a maximum there.", "The remaining notes are on the crystal's structure and ground state.", "r²SCAN puts the magnetic metals Cr, Fe and Co too low in energy beside many of their compounds, so one that has been made can seem unstable, most of all where that element is among its competing phases.", "r²SCAN can give a metal moments that are too large, or that the real one lacks, and can choose the wrong order."], "values": {"mean_charges_e": {"Cr": 1.04, "Pd": -0.22, "Zn": 0.58}, "charges_of_unlike_sites_e": {"Pd1": -0.34, "Pd2": -0.19, "Pd3": -0.19, "Pd4": -0.19, "Pd5": -0.27, "Pd6": -0.2}, "mean_basin_volumes_Å3": {"Cr": 10.6, "Pd": 15.7, "Zn": 11.2}}, "structure": {"cell": {"a": 3.872, "c": 19.421}, "sites": [["Cr", "1a", 0, 0, 0], ["Pd", "1c", 0.5, 0.5, 0], ["Pd", "2e", 0, 0.5, 0.5], ["Pd", "2h", 0.5, 0.5, 0.2001], ["Pd", "2h", 0.5, 0.5, 0.4003], ["Pd", "4i", 0, 0.5, 0.1005], ["Pd", "4i", 0, 0.5, 0.3006], ["Zn", "2g", 0, 0, 0.2018], ["Zn", "2g", 0, 0, 0.4001]], "relaxed_in": "r²SCAN", "starting_structure": "a calculated one from the Alexandria database"}, "ground_state": {"method": "r²SCAN", "program": "our DFT code", "energy_above_hull_meV_per_atom": 35, "magnetic_order": "antiferromagnetic"}, "run_times": {"this_property": ["Our DFT code, r²SCAN single point with Bader charges (40 atoms, 256 k-points, spin-polarised): 2.9 min on 16 vCPUs (Intel Xeon)."]}}